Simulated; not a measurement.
{"formula": "La2FeCoGe2C", "space_group": "Cm", "property": "magnetic moments under pressure", "method": {"name": "r²SCAN, from cells of slightly less and more volume with the shape and atoms relaxed, at 0 K", "program": "dft", "known_error": "In our tests of r²SCAN on three strongly magnetic metals, the net moment's fall with pressure was within 12% of the measured one in two of them, but three times too small in YFe₂, and in 29 crystals whose d ln m/d ln V was 1 or more, another meta-GGA found no magnetic order in half, and typically differed by a factor of two in the rest."}, "notes": ["The remaining notes are on the crystal's structure and ground state.", "r²SCAN puts the magnetic metals Cr, Fe and Co too low in energy beside many of their compounds, so one that has been made can seem unstable, most of all where that element is among its competing phases.", "r²SCAN can give a metal moments that are too large, or that the real one lacks, and can choose the wrong order."], "caution": "The crystal's structure or ground state is in some doubt; see the notes after the results.", "values": {"log_moment_slope_with_log_volume": 1.77, "hydrostatic_bulk_modulus_GPa": 81.2}, "structure": {"cell": {"a": 11.26, "b": 4.095, "c": 7.203, "beta": 127.57}, "sites": [["La", "2a", 0, 0, 0], ["La", "2a", 0.1075, 0, 0.5939], ["Fe", "2a", 0.369, 0, 0.2217], ["Co", "2a", 0.7361, 0, 0.3734], ["Ge", "2a", 0.3672, 0, 0.5533], ["Ge", "2a", 0.7378, 0, 0.0388], ["C", "2a", 0.5525, 0, 0.2969]], "relaxed_in": "r²SCAN", "starting_structure": "a calculated one from the Open Quantum Materials Database"}, "ground_state": {"method": "r²SCAN", "program": "dft", "energy_above_hull_meV_per_atom": 50, "magnetic_order": "antiferromagnetic"}, "notes_on_the_results": {"notes": ["With 2% less and more volume (steps of 0.02 in ln V), and the shape and atoms relaxed, in the same magnetic order, the pressure changes by +1.69 and −1.56 GPa, which is a bulk modulus of 81.2 GPa. Each 1% of volume changes a by 0.32%, b by 0.17% and c by 0.29%, and the angles too.", "The integral of the spin density's size, which is 0.56 μB per atom, changes by −3.61% when squeezed and by +3.48% when stretched, so d ln m/d ln V is 1.77.", "The remaining notes are on the crystal's structure and ground state.", "In its magnetic order, a distortion strains the crystal by up to 0.6% and shifts atoms by up to 0.04 Å, which is averaged out in the structure that is given."]}, "run_times": {"this_property": ["r²SCAN relaxation in a fixed cell, 9 runs (14 atoms, 330 k-points, spin-polarised): from 1.7 min (3 steps) to 3.7 min (5 steps) on 16 vCPUs (AMD EPYC), summing to 25 min."]}}